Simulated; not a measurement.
{"formula": "Zn2AlCr3S8", "space_group": "R-3m", "property": "refractive index and optical absorption", "method": {"name": "r²SCAN by independent particles, moved to HSE06's gap, without excitons, local fields, phonons or spin–orbit coupling", "program": "dft", "known_error": "We have no test on magnets, and in our tests on 54 other crystals with direct gaps over 1.2 eV, it missed the refractive index measured below the gap by 3% on average."}, "notes": ["In a magnet one shift for all transitions is crude, and those within an ion's own shell, which colour many such crystals, are missing.", "HSE06 can open a false gap in a magnetic chalcogenide, pnictide or intermetallic compound of V, Cr, Fe, Co or Ni that is really a metal, or make a real gap far too wide: in one of our tests three times the measured one.", "The onsets share the error of HSE06's gap. In our tests on 44 magnetic insulators of 3d metals, HSE06 missed the measured gap, mostly an edge of absorption, by 0.7 eV on average, and was usually too wide.", "The remaining notes are on the crystal's structure and ground state.", "r²SCAN can choose the wrong magnetic order, or give one to a crystal that really has none."], "caution": "The crystal's structure or ground state is in some doubt; see the notes after the results.", "structure": {"cell": {"a": 7.076, "c": 17.315}, "sites": [["Zn", "6c", 0, 0, 0.3756], ["Al", "3a", 0, 0, 0], ["Cr", "9d", 0.5, 0, 0.5], ["S", "6c", 0, 0, 0.2407], ["S", "18h", 0.1538, 0.8462, 0.0863]], "relaxed_in": "r²SCAN", "starting_structure": "a guess, made by putting other elements into another crystal's structure, and relaxing or resizing it with learned potentials"}, "values": {"refractive_index_at_long_wavelengths": 2.68, "electronic_permittivity": 7.18, "refractive_index_at_589_nm": 2.91, "refractive_index_at_589_nm_by_polarisation": {"across c": 2.92, "along c": 2.91}, "birefringence_at_long_wavelengths": 0.021, "birefringence_at_589_nm": 0.012, "abbe_number": null, "onset_of_direct_absorption_at_1_per_μm_eV": 2.78, "onset_above_band_gap_eV": 0.24, "onset_of_direct_absorption_at_10_per_μm_eV": 2.89, "direct_absorption_at_589_nm_per_μm": 0, "efficiency_of_an_ideal_solar_cell_0.5_μm_thick_by_direct_absorption_percent": 7.9}, "ground_state": {"method": "r²SCAN", "program": "dft", "energy_above_hull_meV_per_atom": 0, "magnetic_order": "antiferromagnetic"}, "notes_on_the_results": {"notes": ["Every transition is moved up by 0.74 eV, which makes the least direct gap 2.54 eV, as in HSE06. That is also its band gap.", "The transition across r²SCAN's least direct gap is weak: its Kane energy 2|p|²/m is 0.13 eV, as a mean over polarisations (0.20 across c and 0.00 along c). That is summed over the 2 transitions within about 0.03 eV of the lowest. The first transition at that point whose mean Kane energy is 1 eV or more lies 0.77 eV higher.", "Some polarisation reaches 1 per μm at 2.70 eV, and at 2.83 eV all of them do, a spread of 0.13 eV. By axis, it is first reached at 2.83 eV across c and 2.70 eV along c.", "Up to 10 eV, the mean ε₂, smoothed, has a peak of 8.6 at 5.5 eV.", "The mean index rises by 0.2647 from 656 to 486 nm, for an Abbe number of 7.2, which doesn't count, since the crystal absorbs at or near those wavelengths.", "Sunlight (AM1.5G) offers 5.8 mA/cm² above the band gap of 2.54 eV, of which a film 500 nm thick on a mirror, with no reflection at its front, absorbs 3.9. With only the radiative loss of a perfect absorber with that gap, a film's efficiency would be 7.9%.", "The remaining notes are on the crystal's structure and ground state.", "Without a U, the gap in r²SCAN of a compound with moments on an open d shell can be several times too narrow."]}, "run_times": {"this_property": ["HSE06 single point with band energies (28 atoms, 16 k-points, bands at 3 k-points, spin-polarised): 56 s on 16 vCPUs (AMD EPYC).", "r²SCAN single point with independent-particle optics, 2 runs (28 atoms, 98 k-points, spin-polarised): 30 s (1 k-point for the optics, 73 empty bands) and 13 min (129 empty bands) on 16 vCPUs (AMD EPYC).", "Together these used 3.7 vCPU-hours."]}}